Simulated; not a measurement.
{"formula": "KBH4", "space_group": "P4_2/nmc", "property": "relaxed structure and ground state", "method": {"name": "MS2", "program": "VASP 6.6.1", "in_general": "The crystal is relaxed with density functional theory in VASP, a plane-wave PAW code, using MS2, a meta-GGA functional, with spin. DFT starts from a learned potential's guess (PET-MAD or PET-OMat) where that lies near the starting structure, and from the starting structure too where the guess goes far. A few collinear magnetic orders are tried wherever a moment survives, and the relaxation keeps the starting symmetry unless such an order lowers it. All this is at 0 K, for perfectly ordered crystals, without zero-point energy, spin–orbit coupling, a Hubbard U or long-range dispersion forces. VASP gives the energies, forces and stresses, and our own optimiser moves the atoms and the cell, with the stress corrected for the finite cutoff. In our tests, runs on one structure settled in states up to 0.17 eV per atom apart, and volumes were up to 8% too small.", "caveats": ["At room temperature it is cubic, with its BH₄ ions oriented at random. This is the ordered tetragonal form that it takes when cold."]}, "values": {"volume_Å3_per_atom": 11.96, "density_g_per_cm3": 1.25, "formation_energy_eV_per_atom": -0.484, "band_gap_eV": 6.68, "least_direct_gap_eV": 6.7, "magnetic_order": "none"}, "structure": {"origin_choice": 2, "cell": {"a": 4.679, "c": 6.557}, "sites": [["K", "2a", 0.75, 0.25, 0.75], ["B", "2b", 0.75, 0.25, 0.25], ["H", "8g", 0.25, 0.5362, 0.6423]], "relaxed_in": "MS2", "starting_structure": "a measured one, of the deuterated compound, from the Crystallography Open Database", "before_relaxation": {"space_group": "P4_2/nmc", "origin_choice": 2, "cell": {"a": 4.684, "c": 6.571}, "sites": [["K", "2a", 0.75, 0.25, 0.75], ["B", "2b", 0.75, 0.25, 0.25], ["H", "8g", 0.25, 0.54, 0.644]]}}, "measured": ["Measured at an unlisted temperature: a = 4.684 Å and c = 6.571 Å (Renaudin et al., Journal of Alloys and Compounds 375, 98, 2004; COD 1533050). That crystal had deuterium in place of hydrogen. The relaxed volume is 0.4% smaller. In the measured cell, the relaxed fractional coordinates put every atom within 0.03 Å of its measured place."], "notes_on_the_results": {"notes": ["Relaxed KBH₄: space group P4_2/nmc, 12 atoms in the primitive cell, 11.96 Å³ per atom, 1.25 g/cm³", "Neighbours: K has 12 H (4 at 2.76 and 8 at 2.79 Å). B has 4 H at 1.22 Å. H has 1 B at 1.22 Å and 3 K (1 at 2.76 and 2 at 2.79 Å).", "Formation energy: −0.484 eV per atom, from bcc K (space group Im-3m), α-rhombohedral B (space group R-3m) and H₂ molecules.", "Magnetism: no moments survive from a start with parallel spins.", "Band gap (MS2): 6.68 eV, indirect, from Γ to a point near k = (0, 0, 0.18). At their nearest, the two edges' k-points lie 0.17 Å⁻¹ apart. The least direct gap is 6.70 eV, at a point near k = (0, 0, 0.18). Here k is in the reciprocal axes of the conventional cell."]}, "run_times": {"this_calculation": ["VASP, MS2 single point, 2 runs (12 atoms): 39 s (150 k-points) and 65 s (36 k-points, spin-polarised, light settings) on 4 vCPUs.", "The learned potential PET-OMat, finite-difference Hessian to precondition DFT's relaxation (12 atoms): 9 s on 4 vCPUs (AMD EPYC).", "VASP, MS2 relaxation (12 atoms, 36 k-points, 3 steps): 66 s on 4 vCPUs (Intel Xeon).", "VASP, MS2 single point with band energies (12 atoms, 64 k-points, bands at 94 k-points): 3.3 min on 4 vCPUs (Intel Xeon).", "Together these used 25 vCPU-minutes."]}}